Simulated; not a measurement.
{"series": "the step the O vacancy + H₂ → 2 H on its cations, at the O vacancy of amorphous Al₂O₃ in a stack of amorphous Al₂O₃ on amorphous InGaZnO₄, by its depth at interface 2, amorphous InGaZnO₄ over amorphous Al₂O₃", "what_changes": "its depth, and with it the local bonds and strain, which differ from site to site", "about": "These values are gathered from the members' own records, and the series may have further members that aren't given here. A pair of members is compared in the methods that have both. The methods disagree on it if two put it in opposite orders, each by more than any stated margin, and it's otherwise too close to tell if one is within that margin. Signs are counted likewise. A percentage is null where the mean size is within the margin. Agreement between methods doesn't show that they're right.", "quantities": [{"quantity": "the barrier from the start, in eV", "methods_and_checks": ["Plane-wave PAW DFT, with waves that fade out about a cutoff of 510 eV and end at 561, the one k-point (¼, ¼, ¼) and 0.01 eV of Gaussian smearing. A learned potential proposed each route, and r²SCAN and HSE06 each relaxed its ends and its elastic band, unless a member's note says otherwise. The other hybrids are single points on HSE06's path, and the other functionals on r²SCAN's. Each member has its own lowest route, so the partner atoms can differ, as well as what the series changes. A route has a start and an end. Each is this route's own local minimum, with the reactants or the products side by side, and their lowest form can lie well under it. A site alone was relaxed once from the clean stack's structure, with no search for lower forms. Against 10 measured activation energies of H₂'s reaction with dangling bonds and of the H's loss, with zero-point terms, HSE06 was 0.35 eV off on average (16% of their size). That missed our marks, but beat predicting no change between like cases. The others' mean misses were: HISS 0.36 eV (17%), r²SCAN 0.39 eV (18%). At the Si and Ge of a channel, its barriers counted from H₂ in the gas were on average 0.33 eV too low (21%), and its energies to free an H atom 0.48 eV too high (18%). Some of the measured barriers count from H₂ dissolved in the oxide, which could move that first error by 0.1 eV (6%) either way. Those are all in Si, SiGe, SiC or SiO₂, and no other material's, passivant's or step's energy was checked."], "members": [{"member": "at a depth of 0.4 Å (O214, which was bonded to two Al and two In)", "note": "In HSE06 and r²SCAN the start's H₂ is stretched, so it is bound to the site and not free. In HSE06 and r²SCAN the start lies under 0.03 eV below the top, and so is hardly a minimum.", "HSE06": 0.02, "HISS": 0.01, "r²SCAN": 0.01, "r²SCAN+rVV10": 0.01, "RPBE": 0.05}, {"member": "at a depth of 1.4 Å (O194, which was bonded to three Al)", "note": "The two paths differ in whether O73–Al181 and Al160–Al177 change, so some of the functionals' spread may come from that.", "HSE06": 1.36, "HISS": 1.4, "r²SCAN": 1.29, "r²SCAN+rVV10": 1.3, "RPBE": 1.4}, {"member": "at a depth of 5.1 Å (O234, which was bonded to three Al)", "note": "The two paths differ in whether O82–Al149 and O82–Al176 change, so some of the functionals' spread may come from that.", "HSE06": 0.65, "HISS": 0.69, "r²SCAN": 0.57, "r²SCAN+rVV10": 0.57, "RPBE": 0.65}], "agreement": {"margin": 0.05, "all methods": {"on_each_member's_sign": {"agree": 2, "disagree": 0, "too_close_to_tell": 1}, "on_each_pair's_order": {"agree": 3, "disagree": 0}}, "HISS against HSE06": {"on_each_member's_sign": {"agree": 2, "disagree": 0, "too_close_to_tell": 1}, "on_each_pair's_order": {"agree": 3, "disagree": 0}, "mean_difference": 0.0233, "mean_absolute_difference_as_percent_of_the_mean_size": 4.4, "mean_absolute_difference_in_changes_between_members_as_percent_of_their_mean_size": 3.7}, "r²SCAN against HSE06": {"on_each_member's_sign": {"agree": 2, "disagree": 0, "too_close_to_tell": 1}, "on_each_pair's_order": {"agree": 3, "disagree": 0}, "mean_difference": -0.0533, "mean_absolute_difference_as_percent_of_the_mean_size": 7.9, "mean_absolute_difference_in_changes_between_members_as_percent_of_their_mean_size": 5.2}, "r²SCAN+rVV10 against HSE06": {"on_each_member's_sign": {"agree": 2, "disagree": 0, "too_close_to_tell": 1}, "on_each_pair's_order": {"agree": 3, "disagree": 0}, "mean_difference": -0.05, "mean_absolute_difference_as_percent_of_the_mean_size": 7.4, "mean_absolute_difference_in_changes_between_members_as_percent_of_their_mean_size": 5.2}, "RPBE against HSE06": {"on_each_member's_sign": {"agree": 2, "disagree": 0, "too_close_to_tell": 1}, "on_each_pair's_order": {"agree": 3, "disagree": 0}, "mean_difference": 0.0233, "mean_absolute_difference_as_percent_of_the_mean_size": 3.4, "mean_absolute_difference_in_changes_between_members_as_percent_of_their_mean_size": 3.0}}}, {"quantity": "the reverse barrier, in eV", "methods_and_checks": ["Plane-wave PAW DFT, with waves that fade out about a cutoff of 510 eV and end at 561, the one k-point (¼, ¼, ¼) and 0.01 eV of Gaussian smearing. A learned potential proposed each route, and r²SCAN and HSE06 each relaxed its ends and its elastic band, unless a member's note says otherwise. The other hybrids are single points on HSE06's path, and the other functionals on r²SCAN's. Each member has its own lowest route, so the partner atoms can differ, as well as what the series changes. A route has a start and an end. Each is this route's own local minimum, with the reactants or the products side by side, and their lowest form can lie well under it. A site alone was relaxed once from the clean stack's structure, with no search for lower forms. Against 10 measured activation energies of H₂'s reaction with dangling bonds and of the H's loss, with zero-point terms, HSE06 was 0.35 eV off on average (16% of their size). That missed our marks, but beat predicting no change between like cases. The others' mean misses were: HISS 0.36 eV (17%), r²SCAN 0.39 eV (18%). At the Si and Ge of a channel, its barriers counted from H₂ in the gas were on average 0.33 eV too low (21%), and its energies to free an H atom 0.48 eV too high (18%). Some of the measured barriers count from H₂ dissolved in the oxide, which could move that first error by 0.1 eV (6%) either way. Those are all in Si, SiGe, SiC or SiO₂, and no other material's, passivant's or step's energy was checked."], "members": [{"member": "at a depth of 0.4 Å (O214, which was bonded to two Al and two In)", "note": "In HSE06 and r²SCAN the start's H₂ is stretched, so it is bound to the site and not free. In HSE06 and r²SCAN the start lies under 0.03 eV below the top, and so is hardly a minimum.", "HSE06": 0.96, "HISS": 1.06, "r²SCAN": 0.99, "r²SCAN+rVV10": 0.99, "RPBE": 1.09}, {"member": "at a depth of 1.4 Å (O194, which was bonded to three Al)", "note": "The two paths differ in whether O73–Al181 and Al160–Al177 change, so some of the functionals' spread may come from that.", "HSE06": 2.03, "HISS": 2.24, "r²SCAN": 1.96, "r²SCAN+rVV10": 1.94, "RPBE": 1.73}, {"member": "at a depth of 5.1 Å (O234, which was bonded to three Al)", "note": "The two paths differ in whether O82–Al149 and O82–Al176 change, so some of the functionals' spread may come from that.", "HSE06": 1.74, "HISS": 1.92, "r²SCAN": 1.66, "r²SCAN+rVV10": 1.64, "RPBE": 1.53}], "agreement": {"margin": 0.05, "all methods": {"on_each_member's_sign": {"agree": 3, "disagree": 0}, "on_each_pair's_order": {"agree": 3, "disagree": 0}}, "HISS against HSE06": {"on_each_member's_sign": {"agree": 3, "disagree": 0}, "on_each_pair's_order": {"agree": 3, "disagree": 0}, "mean_difference": 0.163, "mean_absolute_difference_as_percent_of_the_mean_size": 10.4, "mean_absolute_difference_in_changes_between_members_as_percent_of_their_mean_size": 10.3}, "r²SCAN against HSE06": {"on_each_member's_sign": {"agree": 3, "disagree": 0}, "on_each_pair's_order": {"agree": 3, "disagree": 0}, "mean_difference": -0.04, "mean_absolute_difference_as_percent_of_the_mean_size": 3.8, "mean_absolute_difference_in_changes_between_members_as_percent_of_their_mean_size": 10.3}, "r²SCAN+rVV10 against HSE06": {"on_each_member's_sign": {"agree": 3, "disagree": 0}, "on_each_pair's_order": {"agree": 3, "disagree": 0}, "mean_difference": -0.0533, "mean_absolute_difference_as_percent_of_the_mean_size": 4.7, "mean_absolute_difference_in_changes_between_members_as_percent_of_their_mean_size": 12.1}, "RPBE against HSE06": {"on_each_member's_sign": {"agree": 3, "disagree": 0}, "on_each_pair's_order": {"agree": 3, "disagree": 0}, "mean_difference": -0.127, "mean_absolute_difference_as_percent_of_the_mean_size": 13.5, "mean_absolute_difference_in_changes_between_members_as_percent_of_their_mean_size": 40.2}}}, {"quantity": "the reaction energy, in eV", "methods_and_checks": ["Plane-wave PAW DFT, with waves that fade out about a cutoff of 510 eV and end at 561, the one k-point (¼, ¼, ¼) and 0.01 eV of Gaussian smearing. A learned potential proposed each route, and r²SCAN and HSE06 each relaxed its ends and its elastic band, unless a member's note says otherwise. The other hybrids are single points on HSE06's path, and the other functionals on r²SCAN's. Each member has its own lowest route, so the partner atoms can differ, as well as what the series changes. A route has a start and an end. Each is this route's own local minimum, with the reactants or the products side by side, and their lowest form can lie well under it. A site alone was relaxed once from the clean stack's structure, with no search for lower forms. Against 10 measured activation energies of H₂'s reaction with dangling bonds and of the H's loss, with zero-point terms, HSE06 was 0.35 eV off on average (16% of their size). That missed our marks, but beat predicting no change between like cases. The others' mean misses were: HISS 0.36 eV (17%), r²SCAN 0.39 eV (18%). At the Si and Ge of a channel, its barriers counted from H₂ in the gas were on average 0.33 eV too low (21%), and its energies to free an H atom 0.48 eV too high (18%). Some of the measured barriers count from H₂ dissolved in the oxide, which could move that first error by 0.1 eV (6%) either way. Those are all in Si, SiGe, SiC or SiO₂, and no other material's, passivant's or step's energy was checked."], "members": [{"member": "at a depth of 0.4 Å (O214, which was bonded to two Al and two In)", "note": "In HSE06 and r²SCAN the start's H₂ is stretched, so it is bound to the site and not free. In HSE06 and r²SCAN the start lies under 0.03 eV below the top, and so is hardly a minimum.", "HSE06": -0.94, "HISS": -1.05, "r²SCAN": -0.99, "r²SCAN+rVV10": -0.98, "RPBE": -1.04}, {"member": "at a depth of 1.4 Å (O194, which was bonded to three Al)", "note": "The two paths differ in whether O73–Al181 and Al160–Al177 change, so some of the functionals' spread may come from that.", "HSE06": -0.67, "HISS": -0.84, "r²SCAN": -0.68, "r²SCAN+rVV10": -0.64, "RPBE": -0.33}, {"member": "at a depth of 5.1 Å (O234, which was bonded to three Al)", "note": "The two paths differ in whether O82–Al149 and O82–Al176 change, so some of the functionals' spread may come from that.", "HSE06": -1.08, "HISS": -1.23, "r²SCAN": -1.09, "r²SCAN+rVV10": -1.07, "RPBE": -0.88}], "agreement": {"margin": 0.05, "all methods": {"on_each_member's_sign": {"agree": 3, "disagree": 0}, "on_each_pair's_order": {"agree": 2, "disagree": 1}}, "HISS against HSE06": {"on_each_member's_sign": {"agree": 3, "disagree": 0}, "on_each_pair's_order": {"agree": 3, "disagree": 0}, "mean_difference": -0.143, "mean_absolute_difference_as_percent_of_the_mean_size": 16.0, "mean_absolute_difference_in_changes_between_members_as_percent_of_their_mean_size": 14.6}, "r²SCAN against HSE06": {"on_each_member's_sign": {"agree": 3, "disagree": 0}, "on_each_pair's_order": {"agree": 3, "disagree": 0}, "mean_difference": -0.0233, "mean_absolute_difference_as_percent_of_the_mean_size": 2.6, "mean_absolute_difference_in_changes_between_members_as_percent_of_their_mean_size": 9.8}, "r²SCAN+rVV10 against HSE06": {"on_each_member's_sign": {"agree": 3, "disagree": 0}, "on_each_pair's_order": {"agree": 3, "disagree": 0}, "mean_difference": 0.0, "mean_absolute_difference_as_percent_of_the_mean_size": 3.0, "mean_absolute_difference_in_changes_between_members_as_percent_of_their_mean_size": 17.1}, "RPBE against HSE06": {"on_each_member's_sign": {"agree": 3, "disagree": 0}, "on_each_pair's_order": {"agree": 2, "disagree": 1}, "mean_difference": 0.147, "mean_absolute_difference_as_percent_of_the_mean_size": 23.8, "mean_absolute_difference_in_changes_between_members_as_percent_of_their_mean_size": 107.3}}}, {"quantity": "the top's height over the separated reactants, with the site neutral, any molecule in the gas and any carrier at the band edge of amorphous InGaZnO₄, in eV", "methods_and_checks": ["Plane-wave PAW DFT, with waves that fade out about a cutoff of 510 eV and end at 561, the one k-point (¼, ¼, ¼) and 0.01 eV of Gaussian smearing. A learned potential proposed each route, and r²SCAN and HSE06 each relaxed its ends and its elastic band, unless a member's note says otherwise. The other hybrids are single points on HSE06's path, and the other functionals on r²SCAN's. Each member has its own lowest route, so the partner atoms can differ, as well as what the series changes. A route has a start and an end. Each is this route's own local minimum, with the reactants or the products side by side, and their lowest form can lie well under it. A site alone was relaxed once from the clean stack's structure, with no search for lower forms. Against 10 measured activation energies of H₂'s reaction with dangling bonds and of the H's loss, with zero-point terms, HSE06 was 0.35 eV off on average (16% of their size). That missed our marks, but beat predicting no change between like cases. The others' mean misses were: HISS 0.36 eV (17%), r²SCAN 0.39 eV (18%). At the Si and Ge of a channel, its barriers counted from H₂ in the gas were on average 0.33 eV too low (21%), and its energies to free an H atom 0.48 eV too high (18%). Some of the measured barriers count from H₂ dissolved in the oxide, which could move that first error by 0.1 eV (6%) either way. Those are all in Si, SiGe, SiC or SiO₂, and no other material's, passivant's or step's energy was checked."], "members": [{"member": "at a depth of 1.4 Å (O194, which was bonded to three Al)", "note": "The two paths differ in whether O73–Al181 and Al160–Al177 change, so some of the functionals' spread may come from that.", "HSE06": 1.71, "HISS": 1.7, "r²SCAN": 1.53, "r²SCAN+rVV10": 1.41, "RPBE": 2.06}, {"member": "at a depth of 5.1 Å (O234, which was bonded to three Al)", "note": "The two paths differ in whether O82–Al149 and O82–Al176 change, so some of the functionals' spread may come from that.", "HSE06": 1.52, "HISS": 1.52, "r²SCAN": 1.37, "r²SCAN+rVV10": 1.26, "RPBE": 1.9}], "agreement": {"margin": 0.05, "all methods": {"on_each_member's_sign": {"agree": 2, "disagree": 0}, "on_each_pair's_order": {"agree": 1, "disagree": 0}}, "HISS against HSE06": {"on_each_member's_sign": {"agree": 2, "disagree": 0}, "on_each_pair's_order": {"agree": 1, "disagree": 0}, "mean_difference": -0.005, "mean_absolute_difference_as_percent_of_the_mean_size": 0.3, "mean_absolute_difference_in_changes_between_members_as_percent_of_their_mean_size": 5.3}, "r²SCAN against HSE06": {"on_each_member's_sign": {"agree": 2, "disagree": 0}, "on_each_pair's_order": {"agree": 1, "disagree": 0}, "mean_difference": -0.165, "mean_absolute_difference_as_percent_of_the_mean_size": 10.2, "mean_absolute_difference_in_changes_between_members_as_percent_of_their_mean_size": 15.8}, "r²SCAN+rVV10 against HSE06": {"on_each_member's_sign": {"agree": 2, "disagree": 0}, "on_each_pair's_order": {"agree": 1, "disagree": 0}, "mean_difference": -0.28, "mean_absolute_difference_as_percent_of_the_mean_size": 17.3, "mean_absolute_difference_in_changes_between_members_as_percent_of_their_mean_size": 21.1}, "RPBE against HSE06": {"on_each_member's_sign": {"agree": 2, "disagree": 0}, "on_each_pair's_order": {"agree": 1, "disagree": 0}, "mean_difference": 0.365, "mean_absolute_difference_as_percent_of_the_mean_size": 22.6, "mean_absolute_difference_in_changes_between_members_as_percent_of_their_mean_size": 15.8}}}]}